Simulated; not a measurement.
{"formula": "Na6H5Cl", "space_group": "C2/m", "property": "refractive index and optical absorption", "method": {"name": "r²SCAN by independent particles, moved to HSE06's gap, without excitons, local fields, phonons or spin–orbit coupling", "program": "dft", "known_error": "In our tests on 54 crystals with direct gaps over 1.2 eV, it missed the refractive index measured below the gap by 3% on average, while Abbe numbers were about a quarter too high, and absorption near the edge was often only half the measured."}, "notes": ["The onsets rest on HSE06's gap, which is too narrow in such halides, and leave out excitons, which lower a real edge and so take back part of that error. In our tests on five, that gap lay from 1.5 eV under the measured edge of absorption to 0.3 above it.", "Coordinates of k are in the reciprocal axes of the conventional cell.", "The remaining notes are on the crystal's structure and ground state.", "The gap in r²SCAN is typically 20 to 30% too narrow, by our tests."], "structure": {"cell": {"a": 6.123, "b": 10.636, "c": 6.092, "beta": 109.39}, "sites": [["Na", "4i", 0.2319, 0, 0.769], ["Na", "8j", 0.2332, 0.18, 0.2448], ["H", "2a", 0, 0, 0], ["H", "4g", 0, 0.3301, 0], ["H", "4h", 0, 0.1669, 0.5], ["Cl", "2d", 0, 0.5, 0.5]], "relaxed_in": "r²SCAN", "starting_structure": "a calculated one from the Alexandria database"}, "values": {"refractive_index_at_long_wavelengths": 1.64, "electronic_permittivity": 2.69, "refractive_index_at_589_nm": 1.68, "birefringence_at_long_wavelengths": 0.002, "birefringence_at_589_nm": 0.002, "abbe_number": 21, "onset_of_direct_absorption_at_1_per_μm_eV": 5.31, "onset_above_band_gap_eV": 0.18, "onset_of_direct_absorption_at_10_per_μm_eV": 5.52, "direct_absorption_at_589_nm_per_μm": 0, "efficiency_of_an_ideal_solar_cell_0.5_μm_thick_by_direct_absorption_percent": 0.0}, "ground_state": {"method": "r²SCAN", "program": "dft", "energy_above_hull_meV_per_atom": 30, "magnetic_order": "none"}, "notes_on_the_results": {"notes": ["Every transition is moved up by 0.47 eV, which makes the least direct gap 5.22 eV, as in HSE06. The band gap in HSE06 is 5.14 eV, and without phonons nothing is absorbed between the two.", "The transition across r²SCAN's least direct gap, at a point near k = (0, 0.69, 0), is weak: its Kane energy 2|p|²/m is 0.34 eV, as a mean over polarisations. The first transition at that point whose mean Kane energy is 1 eV or more lies 0.23 eV higher.", "Some polarisation reaches 1 per μm at 5.23 eV, and at 5.44 eV all of them do, a spread of 0.21 eV. The first polarisation lies at 22° from c and the last along b, 90° apart.", "Up to 12 eV, the mean ε₂, smoothed by 0.1 eV, has a peak of 7.1 at 6.1 eV."]}, "run_times": {"this_property": ["HSE06 single point with band energies (12 atoms, 3×3×3 k-mesh, bands at 9 k-points): 16 s on 16 vCPUs (Intel Xeon).", "r²SCAN single point with independent-particle optics (12 atoms, 100 k-points, 73 bands, k·p interpolation between the k-points): 45 s on 4 vCPUs (Intel Xeon).", "r²SCAN single point with independent-particle optics (12 atoms, 100 k-points, 1 k-point for the optics, 25 empty bands): 11 s on 4 vCPUs (Intel Xeon).", "Together these used 8.0 vCPU-minutes."]}}